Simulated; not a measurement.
{"formula": "K3LiZn2F9", "space_group": "P-3m1", "property": "electric field gradients and quadrupole couplings", "method": {"name": "r²SCAN", "program": "dft", "known_error": "In our tests on 74 crystals, none a known magnet or with a U, 83 quadrupole couplings lay typically 10% from the measured ones, but small ones can be far off, and in four salts with nearly degenerate d orbitals Fe's Mössbauer splittings were mostly 1.6 to 3 times too large."}, "notes": ["The gradients are for atoms at rest. Vzz is the tensor's principal value of largest size. A coupling is the size of eQVzz/h, for the isotope's tabulated quadrupole moment Q (Stone, IAEA, INDC(NDS)-0833, 2021). A site's number counts its element's sites in the structure's order.", "The gradients are those of the magnetic state, whose order, uneven filling of the orbitals or slight distortion can give a site a gradient or an asymmetry that the structure's symmetry forbids. Where it makes a site's atoms differ, the largest is given. An NQR line leaves out the hyperfine field of that order, which would split it.", "The remaining notes are on the crystal's structure and ground state.", "Without a U, r²SCAN can turn an insulating oxide or halide with moments into a metal.", "r²SCAN can give a metal moments that are too large, or that the real one lacks, and can choose the wrong order."], "caution": "Some of these results are doubtful; see the notes after them.", "structure": {"cell": {"a": 5.632, "c": 6.935}, "sites": [["K", "1a", 0, 0, 0], ["K", "2d", "1/3", "2/3", 0.3461], ["Li", "1b", 0, 0, 0.5], ["Zn", "2d", "1/3", "2/3", 0.8289], ["F", "3e", 0.5, 0, 0], ["F", "6i", 0.1681, 0.8319, 0.6741]], "relaxed_in": "r²SCAN", "starting_structure": "a calculated one from the Alexandria database"}, "values": {"sites": {"K1": {"Vzz_1e21_V_per_m2": -1.11, "asymmetry": 0.0, "isotope": "39K", "quadrupole_coupling_size_MHz": 1.61, "highest_NQR_line_MHz": 0.807}, "K2": {"Vzz_1e21_V_per_m2": 0.62, "asymmetry": 0.0, "isotope": "39K", "quadrupole_coupling_size_MHz": 0.906, "highest_NQR_line_MHz": 0.453}, "Li": {"Vzz_1e21_V_per_m2": -0.03}, "Zn": {"Vzz_1e21_V_per_m2": 0.64, "asymmetry": 0.0, "Vzz_axis": "along c", "isotope": "67Zn", "quadrupole_coupling_size_MHz": 1.9, "highest_NQR_line_MHz": 0.57}, "F1": {"Vzz_1e21_V_per_m2": 14.4, "asymmetry": 0.0}, "F2": {"Vzz_1e21_V_per_m2": 10.5, "asymmetry": 0.0}}}, "ground_state": {"method": "r²SCAN", "program": "dft", "energy_above_hull_meV_per_atom": 0, "magnetic_order": "ferromagnetic", "kind_of_order_is_decided_in_this_method": false}, "notes_on_the_results": {"notes": ["At K1, K2, Li, F1 and F2, a coarser mesh of k-points may change the gradient by up to a quarter, or by 0.04 × 10²¹ V/m² where it is small.", "At Li the asymmetry comes out as 0.00, and 7Li's coupling and highest NQR line as 0.024 and 0.012 MHz. Only Vzz is given as a value, and it shows only that the gradient is near zero, since in a metal so small a one may be mostly the k-mesh's noise.", "The remaining notes are on the crystal's structure and ground state.", "The magnetic order is undecided, since the lowest states are too close to rank with confidence.", "The Zn ions lie on a symmetry axis and, by a rough count from the net moment, may have their d level partly filled, and no run started from a Jahn–Teller distortion that alternates from ion to ion. So r²SCAN could have missed a gap that needs such a distortion, or an order of the orbitals or charges.", "The ground state's Fermi level lies about 0.2 eV below a gap of about 6.2 eV, with 1 hole between them for every 15 atoms."]}, "run_times": {"this_property": ["r²SCAN single point with electric field gradients, 2 runs (15 atoms, spin-polarised): 25 s (525 k-points) and 26 s (972 k-points) on 16 vCPUs."]}}